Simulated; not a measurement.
{"formula": "ZrCrPt6", "space_group": "P4/mmm", "property": "magnetic ground state among collinear orders", "method": {"name": "r²SCAN", "program": "dft", "known_error": "On metals of V to Ni other than oxides and halides in our tests, it told rightly whether a magnet has a net moment or is an antiferromagnet in 82 of 96, made strong magnets' net moments 14% too large on average, and gave moments to 13 of 22 that have no magnetic order. Its competing phases and elements may have used any of our builds. Put on one zero, their energies agreed within 0.13 meV per atom in nine of ten, but about one magnetic run in fifty ended in another state."}, "notes": ["The moments are spins alone, and a site's is that within a sphere whose radius is about 0.4 of its atom's shortest bond.", "The values with spin–orbit coupling rest on a further run, with no atom moved and the spins started along c. All the others leave it out.", "r²SCAN puts the magnetic metals Cr, Fe and Co too low in energy beside many of their compounds, so one that has been made can seem unstable, most of all where that element is among its competing phases.", "Plain r²SCAN's moments in the antiferromagnetic metals that we tested were about right where the measured ones are large, but 1 to 2 μB too high where those are about 2 μB or less. Plain r²SCAN also gives moments, small or large, to many metals that have no magnetic order."], "caution": "Some of these results are doubtful; see the notes after them.", "structure": {"cell": {"a": 3.965, "c": 7.939}, "sites": [["Zr", "1a", 0, 0, 0], ["Cr", "1b", 0, 0, 0.5], ["Pt", "1c", 0.5, 0.5, 0], ["Pt", "1d", 0.5, 0.5, 0.5], ["Pt", "4i", 0, 0.5, 0.2537]], "relaxed_in": "r²SCAN", "starting_structure": "a calculated one from the Alexandria database"}, "values": {"magnetic_order": "antiferromagnetic", "kind_of_order_is_decided_in_this_method": false, "net_moment_μB_per_formula_unit": 0.0, "site_moments_μB": {"Cr": [3.36, -3.36]}, "with_spin_orbit": {"sizes_of_spin_moments_μB": {"Cr": 3.36}}, "without_it_on_the_same_k_points": {"sizes_of_spin_moments_μB": {"Cr": 3.38}}, "list_of_orders": [{"order": "the ground state's order (spins opposed in none of the Cr–Cr pairs at 3.96 Å and all at 7.94 Å)", "energy_meV_per_magnetic_atom": -6.2}, {"order": "spins opposed in none of the Cr–Cr pairs at 3.96 Å and half at 7.94 Å", "energy_meV_per_magnetic_atom": -4.5}, {"order": "parallel spins", "energy_meV_per_magnetic_atom": 0}, {"order": "spins opposed in all of the Cr–Cr pairs at 3.96 Å and all at 7.94 Å", "energy_meV_per_magnetic_atom": 38}]}, "ground_state": {"method": "r²SCAN", "program": "dft", "energy_above_hull_meV_per_atom": 9}, "notes_on_the_results": {"notes": ["By their coarse meshes of k-points, the list's energies can be several meV off.", "The magnetic order is undecided, since the lowest states are too close to rank with confidence. One of them has a net moment of 3.3 μB per formula unit, and the values are for another. Spins are parallel out to 5.61 Å, and opposed in 1/3 of the Cr–Cr pairs at 7.93 Å and in half at 8.87 Å. The spins form alternating (001) layers, 7.9 Å apart.", "This is the lowest state found from eight collinear starts. The list's distances and energies, per Cr, are from rougher runs with fewer k-points, on the structure relaxed from parallel spins. With the full k-points, and relaxed only where that promised a gain, this state lies 2.0 meV per Cr below parallel spins. Relaxing this order promised next to no gain, so its structure is the one to which the parallel start relaxed. The list leaves out further states, from +44 up."]}}